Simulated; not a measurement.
{"formula": "Sr3Cu8Zn3", "space_group": "Immm", "property": "Bader charges", "method": {"name": "r²SCAN, with Bader's analysis of the density", "program": "our DFT code", "known_error": "In our tests on over 100 crystals, our DFT code's and VASP's mean charges of an element differed by 0.01 e in the median, and by about 0.3 e at most, in perchlorates, where our DFT code's match a calculation with all the electrons."}, "notes": ["Sites are numbered by element in the order of the structure's list, and are given only where an element's atoms differ by 0.05 e or more.", "A Bader charge is not an oxidation state: in a salt it's usually smaller, and in an alloy it also counts how the atoms share the space.", "Our own script averages the atoms' charges, and gives any maximum of the density on a bond between two like atoms of a non-metal or metalloid to those atoms.", "Electrons between the atoms, as in an electride, count as an atom's unless the density has a maximum there."], "values": {"mean_charges_e": {"Sr": 1.33, "Cu": -0.45, "Zn": -0.13}, "charges_of_unlike_sites_e": {"Zn1": -0.2, "Zn2": -0.1}, "mean_basin_volumes_Å3": {"Sr": 20.1, "Cu": 18.3, "Zn": 18.3}}, "structure": {"cell": {"a": 4.179, "b": 10.07, "c": 12.447}, "sites": [["Sr", "2a", 0, 0, 0], ["Sr", "4i", 0, 0, 0.2964], ["Cu", "8l", 0, 0.2853, 0.1059], ["Cu", "8l", 0, 0.291, 0.3042], ["Zn", "2d", 0.5, 0, 0.5], ["Zn", "4h", 0, 0.2292, 0.5]], "relaxed_in": "r²SCAN", "starting_structure": "a calculated one from the Alexandria database"}, "ground_state": {"method": "r²SCAN", "program": "our DFT code", "energy_above_hull_meV_per_atom": 52, "magnetic_order": "none"}, "run_times": {"this_property": ["Our DFT code, r²SCAN single point with Bader charges (14 atoms, 375 k-points): 14 s on 16 vCPUs (AMD EPYC)."]}}